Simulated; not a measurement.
{"formula": "Ni5PdTe8", "space_group": "F-43m", "property": "relaxed structure and formation energy", "method": {"name": "r²SCAN", "program": "dft", "known_error": "On magnetic metals in our tests, it missed measured formation enthalpies by 0.08 eV per atom and volumes by 2% on average. Its competing phases and elements may have used any of our builds. Put on one zero, their energies agreed within 0.13 meV per atom in nine of ten, but about one magnetic run in fifty ended in another state."}, "notes": ["A learned potential took the relaxation's first steps, and DFT finished it. No distortion of lower symmetry was looked for, except any that an order of spins or orbitals brings, so the crystal may be unstable against one.", "The values with spin–orbit coupling rest on a further run, with no atom moved and the spins started along c. All the others leave it out.", "The hull is built from a list of measured and predicted phases of these elements, in the same method. Most of those were relaxed by a learned potential and then loosely by DFT, which in a few left the potential's cell as it was.", "In our tests the cohesive energies of 22 transition metals missed by 0.4 eV per atom on average, and a compound carries its elements' errors in proportion.", "The states at the Fermi level are averaged over about 0.1 eV.", "A label such as Ni1 counts that element's sites, in the structure's order.", "The formation energy is relative to ferromagnetic fcc Ni, fcc Pd (ferromagnetic in r²SCAN, unlike the real metal; the moments lower that metal by about 10 meV per Pd atom) and trigonal Te.", "Our list of phases has no other structure of this formula, so none was compared."], "caution": "Some of these results are doubtful; see the notes after them.", "values": {"formation_energy_eV_per_atom": -0.24, "energy_above_hull_meV_per_atom": 4, "cohesive_energy_eV_per_atom": 3.49, "band_gap_eV": 0.0, "states_at_fermi_level_per_eV_per_atom": 0.53, "unenhanced_sommerfeld_coefficient_mJ_per_K2_per_mol_of_atoms": 1.25, "density_g_per_cm3": 7.55, "volume_Å3_per_atom": 22.33, "magnetic_order": "ferromagnetic", "kind_of_order_is_decided_in_this_method": false, "net_moment_μB_per_formula_unit": 0.89, "formation_energy_with_spin_orbit_eV_per_atom": -0.234, "band_gap_with_spin_orbit_eV": 0.0, "dimensions_of_bonding": 3, "is_polar": false, "nearest_neighbours_Å": {"Ni–Te": 2.49, "Pd–Te": 2.58}, "neighbours": {"Ni1": "4 Te at 2.49 Å [NiTe₄ tetrahedron]", "Ni2": "6 Te (3 at 2.56 and 3 at 2.60 Å) [NiTe₆ octahedron, angles 83 to 95°]", "Pd": "4 Te at 2.58 Å [PdTe₄ tetrahedron]", "Te1": "3 Ni at 2.56 Å and 1 Pd at 2.58 Å", "Te2": "4 Ni (1 at 2.49 and 3 at 2.60 Å)"}, "shortest_distances_of_other_pairs_Å": {"Ni–Ni": 3.8}, "lowest_mixture_of_other_formulas": [{"formula": "Ni3Te4", "space_group": "Fd-3m", "share_of_atoms": 0.5, "formation_energy_eV_per_atom": -0.221, "structure_is_by_analogy": true}, {"formula": "Ni2PdTe4", "space_group": "Fd-3m", "share_of_atoms": 0.5, "formation_energy_eV_per_atom": -0.268, "structure_is_from": "Alexandria"}], "energy_above_that_mixture_meV_per_atom": 4}, "structure": {"cell": {"a": 10.774}, "sites": [["Ni", "4a", 0, 0, 0], ["Ni", "16e", 0.6254, 0.6254, 0.6254], ["Pd", "4c", 0.25, 0.25, 0.25], ["Te", "16e", 0.3881, 0.3881, 0.3881], ["Te", "16e", 0.8668, 0.8668, 0.8668]], "relaxed_in": "r²SCAN", "before_relaxation": {"source": "a calculated one from the Alexandria database", "space_group": "F-43m", "cell": {"a": 10.835}, "sites": [["Ni", "4a", 0, 0, 0], ["Ni", "16e", 0.6255, 0.6255, 0.6255], ["Pd", "4c", 0.25, 0.25, 0.25], ["Te", "16e", 0.3884, 0.3884, 0.3884], ["Te", "16e", 0.8663, 0.8663, 0.8663]]}}, "notes_on_the_results": {"notes": ["Through its 4 Te, Ni1 shares corners with 12 Ni (Ni–Te–Ni 123°). Through its 6 Te, Ni2 shares edges with 6 Ni, and corners with 3 Ni (Ni–Te–Ni 123°) and 3 Pd. Through its 4 Te, Pd shares corners with 12 Ni.", "The relaxed crystal is itself among the listed phases, one from Alexandria.", "The magnetic order is undecided, since the lowest states are too close to rank with confidence. DFT often gives a metal weak moments that the real one lacks, so this one's may not be real.", "Its states at the Fermi level have no value with spin–orbit coupling, since the ground state and the further runs with it and without it don't all have the same net moment, which may or may not be the coupling's doing."]}, "run_times": {"relaxation_and_ground_state": ["The learned potential PET-OMat, first guess at the structure, which DFT may not use (14 atoms): 7 s on 4 vCPUs (Intel Xeon).", "r²SCAN single point, 6 runs (14 atoms): from 14 s (5×5×5 k-mesh, light settings) to 26 s (7×7×7 k-mesh) on 4 vCPUs (AMD EPYC), summing to 2.2 min.", "r²SCAN single point, 5 runs (spin-polarised): from 17 s (14 atoms, 7×7×7 k-mesh) to 86 s (28 atoms, 64 k-points, light settings) on 16 vCPUs (AMD EPYC), summing to 4.3 min.", "r²SCAN relaxation (14 atoms, 5×5×5 k-mesh, spin-polarised, 4 steps): 17 s on 16 vCPUs (AMD EPYC).", "r²SCAN single point with band energies (14 atoms, 7×7×7 k-mesh, bands at 47 k-points, spin-polarised): 31 s on 16 vCPUs (AMD EPYC).", "r²SCAN single point with density of states, 2 runs (14 atoms, 4×4×4 k-mesh, 8×8×8 k-mesh for the density of states, spin-polarised): 19 to 20 s each on 16 vCPUs (AMD EPYC).", "r²SCAN+SOC single point with density of states (14 atoms, 4×4×4 k-mesh, 8×8×8 k-mesh for the density of states): 80 s on 16 vCPUs (AMD EPYC).", "Together these used 2.0 vCPU-hours."]}}